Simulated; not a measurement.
{"formula": "GeHTe", "space_group": "P-1", "property": "electric field gradients and quadrupole couplings", "method": {"name": "r²SCAN+rVV10", "program": "dft", "known_error": "In our tests on 74 crystals, 83 quadrupole couplings of various elements lay typically 10% from the measured ones, and within 25% four times in five, though small ones can be far off."}, "notes": ["The gradients are for atoms at rest. Vzz is the tensor's principal value of largest size. A coupling is the size of eQVzz/h, for the isotope's tabulated quadrupole moment Q (Stone, IAEA, INDC(NDS)-0833, 2021).", "Spin–orbit coupling is left out, which can move the gradients at and beside Te. In our tests it moved some heavy elements' by next to nothing, and Bi's in Bi₂Se₃ by over half.", "Our tests had no ²H."], "caution": "Some of these results are doubtful; see the notes after them.", "structure": {"cell": {"a": 4.006, "b": 4.597, "c": 7.936, "alpha": 90.95, "beta": 75.88, "gamma": 89.91}, "sites": [["Ge", "2i", 0.2175, 0.3166, 0.0661], ["H", "2i", 0.0338, 0.4371, 0.5204], ["Te", "2i", 0.3615, -0.0082, 0.7687]], "relaxed_in": "r²SCAN+rVV10", "starting_structure": "a calculated one from the Alexandria database"}, "values": {"sites": {"Ge": {"Vzz_1e21_V_per_m2": -3.85, "asymmetry": 0.62, "Vzz_axis": "at 66° to its shortest bond (to Te)", "isotope": "73Ge", "quadrupole_coupling_size_MHz": 18.3, "highest_NQR_line_MHz": 2.95}, "H": {"Vzz_1e21_V_per_m2": 3.17, "asymmetry": 0.01, "isotope": "2H", "quadrupole_coupling_size_MHz": 0.219, "highest_NQR_line_MHz": 0.165}, "Te": {"Vzz_1e21_V_per_m2": -6.48, "asymmetry": 0.97}}}, "ground_state": {"method": "r²SCAN+rVV10", "program": "dft", "energy_above_hull_meV_per_atom": 63, "magnetic_order": "none"}, "notes_on_the_results": {"notes": ["By Löwdin's projections, Ge's p orbital along the axis of Vzz holds 0.82 electrons, and the two across it 0.74 each on average. These counts move charge from anions to cations, so they compare only between sites with like neighbours, and to about 0.03 electron. In our tests an imbalance of under 0.2 electron followed the gradient poorly.", "Where the asymmetry is near 1, Vzz's sign and axis say little.", "The remaining notes are on the crystal's structure and ground state.", "In r²SCAN+rVV10, a gap as narrow as this crystal's is often half the real one, or less."]}, "run_times": {"this_property": ["r²SCAN+rVV10 single point with electric field gradients (6 atoms, 256 k-points): 7 s on 16 vCPUs (Intel Xeon).", "r²SCAN+rVV10 single point (6 atoms, 256 k-points): 11 s on 16 vCPUs (Intel Xeon).", "Together these used 4.8 vCPU-minutes."]}}